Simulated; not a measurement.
{"formula": "Na8Ga2O7", "space_group": "P2_1/c", "property": "doping limits", "method": {"name": "r²SCAN supercells of the charged native defects, at one k-point, corrected for their size, and set against HSE06's band edges", "program": "VASP 6.6.1, with our DFT code for the band edges and the permittivity, and pydefect 0.10.1 for the correction", "known_error": "Where two crystals' limits differed by 0.75 eV or more, the one with the lower value had reached the higher measured carrier density in 26 of 26 p-type pairs, mostly against three oxides, and 36 of 47 n-type ones, and in wide gaps the limits can be too hopeful by 0.7 eV or more."}, "notes": ["The limits are from vacancies of Na, Ga and O; interstitial Na, Ga and O; the antisites O on Na, O on Ga, Na on O, Ga on O, Ga on Na and Na on Ga. Of the sites of Na and O, only three each were calculated. Net charges are in brackets, with any spin. With its electrons paired, each is taken at its usual charges, or, if it has none, at growing charges of both signs, up to one that is too great for it, and beyond 4 only as far as its ions' full charges lead. Unpaired electrons are tried where one of those states has a level for them. A listed state needn't be the defect's stable one anywhere in the gap, and at a high charge may include carriers that the host traps beside it. The supercell has 68 atoms, and its images lie 8.6 Å apart. There, at one mean-value k-point, away from Γ, VASP relaxed 143 defect structures with PBEsol, and then, with r²SCAN, each defect's best at each charge that it held. A relaxation stops, often at its first step in the second functional, once it is predicted to gain under 4 meV more in the first or 8 meV in the second, and that gain is counted. One that runs out of steps may have up to 50 meV left. The size correction (after Kumagai and Oba) uses a static permittivity of 7.4 to 9.9 by axis.", "A limit is the Fermi level at which the first of these native defects costs nothing, and says nothing of whether a dopant dissolves or is shallow.", "The remaining notes are on the crystal's structure and ground state.", "The gap in r²SCAN is typically 20 to 30% too narrow, by our tests."], "caution": "Some of these results are doubtful; see the notes after them.", "structure": {"cell": {"a": 8.611, "b": 10.914, "c": 9.969, "beta": 107.69}, "sites": [["Na", "4e", -0.0002, 0.2321, 0.1277], ["Na", "4e", 0.0687, 0.0281, 0.6434], ["Na", "4e", 0.1596, 0.5039, 0.4828], ["Na", "4e", 0.2132, 0.2502, 0.9294], ["Na", "4e", 0.2435, 0.5539, 0.7904], ["Na", "4e", 0.3824, 0.026, 0.5781], ["Na", "4e", 0.3946, 0.7402, 0.4679], ["Na", "4e", 0.4139, 0.0381, 0.8566], ["Ga", "4e", 0.1927, 0.7158, 0.154], ["Ga", "4e", 0.4068, 0.2026, 0.226], ["O", "4e", 0.0446, 0.6526, 0.6073], ["O", "4e", 0.1729, 0.616, 0.9976], ["O", "4e", 0.1784, 0.6184, 0.3013], ["O", "4e", 0.2503, 0.1757, 0.6834], ["O", "4e", 0.3979, 0.1115, 0.379], ["O", "4e", 0.394, 0.1106, 0.0675], ["O", "4e", 0.3971, 0.7021, 0.7175]], "relaxed_in": "r²SCAN", "starting_structure": "a measured one from the Crystallography Open Database"}, "values": {"host_band_gap_eV": 3.98, "p_type_limit_above_valence_band_eV": 0.68, "n_type_limit_below_conduction_band_eV": -0.28, "growth_for_these_limits": "the best for each doping", "are_only_lower_bounds": true}, "ground_state": {"method": "r²SCAN", "program": "our DFT code", "energy_above_hull_meV_per_atom": 0, "magnetic_order": "none"}, "notes_on_the_results": {"notes": ["Aligned by the mean electrostatic potential, HSE06's valence-band top lies 0.76 eV below r²SCAN's, and its conduction-band bottom 0.22 eV above r²SCAN's, whose gap is 3.00 eV with the supercell's settings. The chemical potentials are bounded by the crystal's competing phases, calculated in our DFT code with r²SCAN at 0 K, and by O₂ at 1000 K and 1 bar, with free energies from CODATA and the NIST-JANAF tables. Any lower form of its own formula is ignored.", "p-type limit: 0.68 eV, counted from the valence-band top into the gap. With the Fermi level there, interstitial Na (+) and Ga on Na (2+) cost nothing. This is in the growth that favours p-type doping most, with chemical potentials, counted from the elements at 0 K, of −1.59 eV for Na, −4.75 eV for Ga and −1.10 eV for O, in equilibrium with O₂ gas at 1000 K and 1 bar.", "In that growth, with the Fermi level at the valence-band top, the formation energies, in the order in which the donors would pin it, are −0.68 eV for interstitial Na (+), −1.36 eV for Ga on Na (2+), −0.85 eV for the O vacancy (2+), −0.84 eV for Na on O (3+), −0.83 eV for interstitial Ga (3+), 1.04 eV for Ga on O (5+), 0.67 eV for Na on O (2+, spin 1/2), 1.84 eV for Ga on O (4+, spin 1/2), 2.39 eV for Ga on O (3+), 1.11 eV for the O vacancy (+, spin 1/2), 2.47 eV for interstitial Ga (2+, spin 1/2), 1.92 eV for Ga on Na (+, spin 1/2), 2.26 eV for O on Na (+), 4.92 eV for Ga on O (2+, spin 1/2), 2.60 eV for Na on O (+), 3.31 eV for O on Ga (+), 4.32 eV for interstitial Ga (+) and 7.82 eV for Ga on O (+). For a lower form of Ga on O (3+) and a lower form of Ga on O (5+) there is only a rough estimate from PBEsol, by which each would pin the Fermi level later. Interstitial Na (+) has 4 O at 2.26 to 2.50 Å and 3 Na at 2.39 to 2.43 Å, and one O atom has moved 0.9 Å towards it.", "n-type limit: −0.28 eV, counted from the conduction-band bottom into the gap, and so inside the band. Only with the Fermi level there would the Na vacancy (−) cost nothing. In a gap this wide, the error in that edge leaves it open whether n-type doping is hindered. This is in the growth that favours n-type doping most, with chemical potentials, counted from the elements at 0 K, of 0.00 eV for Na, −0.35 eV for Ga and −4.18 eV for O, in equilibrium with elemental Na and solid Na₇Ga₁₃.", "In that growth, with the Fermi level at the conduction-band bottom, the formation energies, in the order in which the acceptors would pin it, are 0.28 eV for the Na vacancy (−), 1.07 eV for Na on Ga (2−), 1.81 eV for interstitial O (2−), 3.34 eV for the Ga vacancy (3−), 3.57 eV for O on Na (3−), 5.18 eV for Ga on O (3−), 3.74 eV for Ga on O (2−, spin 1/2), 3.85 eV for O on Na (2−, spin 1/2), 4.08 eV for the Ga vacancy (2−, spin 1/2), 7.02 eV for O on Ga (3−), 2.70 eV for Na on Ga (−, spin 1/2), 2.81 eV for Ga on O (−, spin 1), 2.97 eV for interstitial O (−, spin 1/2), 7.81 eV for O on Ga (2−, spin 1/2), 4.67 eV for O on Na (−) and 9.47 eV for O on Ga (−). Where a defect costs more at a greater charge, by these energies it never takes that charge with the Fermi level in the gap. For a lower form of O on Na (3−), a lower form of O on Ga (3−) and O on Ga (5−) there is only a rough estimate from PBEsol, by which each would pin the Fermi level later. Around the Na vacancy (−), one Na atom nearby moves 1.2 Å, to lie between two empty sites, and then has 4 O at 2.26 to 2.39 Å.", "HSE06 often falls short in a gap this wide. DD-RSH-CAM, a hybrid whose exact exchange follows the crystal's screening in r²SCAN, puts the band edges 6.3 eV apart, by our DFT code and without spin–orbit coupling. In oxides that is often 0.5 eV or more too wide. With its edges in place of HSE06's, the same defects would give a p-type limit of 2.42 eV and an n-type limit of 0.30 eV. That can't be trusted across so large a difference, but the limits from HSE06 are probably too hopeful.", "O on Na (3+), O on Na (2+), O on Ga (3+) and O on Ga (2+) are left out, since each doesn't hold that charge here, and takes electrons from the valence band or from distant atoms. Na on O (−) is left out, since it doesn't hold that charge here, and gives electrons to the conduction band or to distant atoms. Whether a defect holds a charge was tested only in PBEsol or r²SCAN, so a state that is left out might be held with the Fermi level between r²SCAN's band edge and HSE06's. Both limits lie beyond r²SCAN's own band edges, so such a state could pin the Fermi level sooner. A hole or an electron in a wide orbital that is made of a band's own states is taken to move with that band's edge from r²SCAN to HSE06. The formation energies above include that change, which is 0.22 eV for interstitial Ga (2+, spin 1/2).", "A self-trapped hole in the perfect crystal, which isn't counted here, costs nothing with the Fermi level 0.78 eV above the valence-band top, so by this method it pins the Fermi level there first."]}, "run_times": {"this_property": ["Our DFT code, r²SCAN single point (68 atoms, 12 k-points): 8 s on 16 vCPUs (AMD EPYC).", "Our DFT code, HSE06 single point with band energies (68 atoms, 12 k-points, bands at 1 k-point): 4.1 min on 32 vCPUs (AMD EPYC).", "Our DFT code, r²SCAN single point with band energies (68 atoms, 24 k-points, bands at 4 k-points): 17 s on 16 vCPUs (AMD EPYC).", "Our DFT code, r²SCAN DFPT Γ-point phonons, permittivity and Born charges with their ground state (68 atoms, 12 k-points, further k-points of its own for the field's response): 6.3 min on 16 vCPUs (AMD EPYC).", "pydefect, finite-size charge corrections, 178 runs: 1 to 4 s each on 4 vCPUs, summing to 5.2 min.", "Our DFT code, r²SCAN DFPT permittivity and Born charges with their ground state (68 atoms, 12 k-points, further k-points of its own for the field's response): 2.3 min on 16 vCPUs (Intel Xeon).", "Our DFT code, RPA@r²SCAN dielectric matrix at one q-point with its ground state (68 atoms, 1 k-point, 3,723 empty bands, 100 eV screening cutoff): 5.5 min on 16 vCPUs (Intel Xeon).", "Our DFT code, DD-RSH-CAM single point (68 atoms, 12 k-points): 9.1 min on 32 vCPUs (Intel Xeon).", "Our DFT code, DD-RSH-CAM's screened stand-in single point with band energies (68 atoms, 12 k-points, bands at 1 k-point): 5.2 min on 32 vCPUs (Intel Xeon).", "Its runs, timed or not, include those on the perfect crystal, and any on an element, but not those behind its hull of competing phases."]}}